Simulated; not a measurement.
{"formula": "Cu3SbS4", "space_group": "I-42m", "property": "vacancy", "of": {"defect": "Cu vacancy", "site": ["Cu", "2a", 0, 0, 0], "charge": 0}, "method": {"name": "r²SCAN supercell, relaxed in a fixed cell", "program": "dft", "known_error": "In 25 pure metals the vacancy's energy was 0.3 eV from the measured one on average and up to 1.1 eV off; no alloy or metallic compound was checked, and of magnetic compounds only two oxides, whose O vacancies were 0.3 and 0.9 eV too high."}, "notes": ["It is in a supercell of 48 atoms that repeats every 10.0 Å.", "In the compound the chemical potential of Cu is at most its element's, and wherever it is lower, the vacancy costs less by as much.", "An element's sites are numbered in the order in which the structure lists them.", "The values leave out spin–orbit coupling.", "The remaining notes are on the crystal's structure and ground state.", "r²SCAN puts Cu's and Ag's filled d levels too high, so such a compound's gap is typically 0.6 to 1.1 eV too narrow, and can close."], "structure": {"cell": {"a": 5.373, "c": 10.735}, "sites": [["Cu", "2a", 0, 0, 0], ["Cu", "4d", 0, 0.5, 0.25], ["Sb", "2b", 0, 0, 0.5], ["S", "8i", 0.2383, 0.2383, 0.1317]], "relaxed_in": "r²SCAN", "starting_structure": "a measured one from the Crystallography Open Database"}, "values": {"formation_energy_with_its_atom_put_in_its_element_eV": 0.66, "the_same_with_no_atom_moved_eV": 0.79, "element_as": "fcc Cu (space group Fm-3m)", "change_of_net_moment_muB": 0.0}, "ground_state": {"method": "r²SCAN", "program": "dft", "energy_above_hull_meV_per_atom": 15, "magnetic_order": "none"}, "notes_on_the_results": {"notes": ["Of the sites that DFT relaxed, the cheapest is Cu1.", "Relaxing moves the nearest atoms: 4 S by under 0.01 Å on average.", "A learned potential (PET-OMat) gave DFT its first guesses. It also pushed the atoms around this vacancy to look for other minima, and the lowest that it reached in that way led DFT to a higher form. Also relaxed: Cu2, 0.03 eV higher (its largest move is S's 0.06 Å); Cu1 from a pushed guess, 0.54 eV higher (its largest move is S's 0.83 Å and its shortest new contact is S–S at 2.12 Å)."]}, "run_times": {"this_property": ["The learned potential PET-OMat, relaxations of a supercell with a vacancy (47 atoms, 2 defect positions): 26 s on 16 vCPUs (AMD EPYC).", "r²SCAN relaxation in a fixed cell, 4 runs (3×3×3 k-mesh): from 57 s (48 atoms, 4 steps) to 78 s (47 atoms, 6 steps) on 16 vCPUs (AMD EPYC), summing to 4.4 min.", "r²SCAN single point, 11 runs: from 39 s (47 atoms, 3×3×3 k-mesh) to 4.0 min (47 atoms, 175 k-points) on 16 vCPUs (AMD EPYC), summing to 18 min.", "r²SCAN single point (8 atoms, 162 k-points): 22 s on 4 vCPUs (AMD EPYC).", "Together these used 6.2 vCPU-hours.", "Its runs, timed or not, include those on the perfect crystal, but not any shared ones behind its element's energy."]}}